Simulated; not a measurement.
{"formula": "Tl2MgMnF6", "space_group": "Fm-3m", "property": "refractive index and optical absorption", "method": {"name": "r²SCAN+U by independent particles, moved to HSE06's gap, without excitons, local fields, phonons or spin–orbit coupling", "program": "dft", "known_error": "We have no test on magnets, and in our tests on 54 other crystals with direct gaps over 1.2 eV, it missed the refractive index measured below the gap by 3% on average."}, "notes": ["In a magnet one shift for all transitions is crude, and those within an ion's own shell, which colour many such crystals, are missing. If p, d or f levels of Tl form a band edge, spin–orbit coupling mixes them, which can brighten a weak or forbidden transition, though not one that parity forbids.", "Spin–orbit coupling, which is left out, narrows the band gap by an estimated 0.21 eV, and may move the onsets by as much.", "The onsets share the error of HSE06's gap. In our tests on 44 magnetic insulators of 3d metals, HSE06 missed the measured gap, mostly an edge of absorption, by 0.7 eV on average, and was usually too wide.", "The remaining notes are on the crystal's structure and ground state.", "In our tests on five chlorides and bromides, the gap in r²SCAN with a U was up to 1.5 eV too narrow. We have tested no fluoride, whose gap may be several eV too narrow.", "With spin–orbit coupling a gap in r²SCAN+U is usually too narrow, so it needn't be nearer the real one than the gap without.", "r²SCAN+U can choose the wrong magnetic order, or give one to a crystal that really has none."], "caution": "Some of these results are doubtful; see the notes after them.", "structure": {"cell": {"a": 8.316}, "sites": [["Tl", "8c", 0.25, 0.25, 0.25], ["Mg", "4a", 0, 0, 0], ["Mn", "4b", 0.5, 0.5, 0.5], ["F", "24e", 0.2423, 0, 0]], "relaxed_in": "r²SCAN+U (U = 1.7 eV on Mn)", "starting_structure": "a calculated one from the Alexandria database"}, "values": {"refractive_index_at_long_wavelengths": 1.76, "electronic_permittivity": 3.1, "refractive_index_at_589_nm": 1.79, "abbe_number": 37, "onset_of_direct_absorption_at_1_per_μm_eV": 5.58, "onset_above_band_gap_eV": 0.76, "onset_of_direct_absorption_at_10_per_μm_eV": 5.79, "direct_absorption_at_589_nm_per_μm": 0, "efficiency_of_an_ideal_solar_cell_0.5_μm_thick_by_direct_absorption_percent": 0.0}, "ground_state": {"method": "r²SCAN+U", "program": "dft", "energy_above_hull_meV_per_atom": 0, "magnetic_order": "antiferromagnetic", "kind_of_order_is_decided_in_this_method": false}, "notes_on_the_results": {"notes": ["Every transition is moved up by 0.98 eV, which makes the least direct gap 4.89 eV, as in HSE06. The band gap in HSE06 is 4.82 eV, and without phonons nothing is absorbed between the two.", "The transition across r²SCAN+U's least direct gap is forbidden or nearly so: its Kane energy 2|p|²/m is under 0.01 eV. The first transition at that point whose mean Kane energy is 1 eV or more lies 0.80 eV higher.", "Direct absorption that is under 1 per μm, but can still matter in a thick piece, begins at the least direct gap of 4.89 eV.", "The polarisations' onsets lie close together: their spread, from where one reaches 1 per μm to where all do, is 0.06 eV.", "Up to 12 eV, the mean ε₂, smoothed by 0.1 eV, has peaks of 3.7 at 7.1 eV and 6.1 at 9.4 eV.", "The order of its spins splits polarisations that the given structure makes alike, so the spread of the onsets is unsure, and the birefringence may owe something to that order.", "The remaining notes are on the crystal's structure and ground state.", "The magnetic order is undecided, since the lowest states are too close to rank with confidence.", "The gap depends on the order: in r²SCAN+U and on the same k-points, another state, with a net moment of 5.0 μB per formula unit, has a gap that is 0.07 eV wider."]}, "run_times": {"this_property": ["HSE06 single point (20 atoms, 32 k-points, spin-polarised): 28 s on 16 vCPUs (Intel Xeon).", "r²SCAN+U single point with independent-particle optics (20 atoms, 216 k-points, 165 bands, k·p interpolation between the k-points, spin-polarised): 34 s on 16 vCPUs (AMD EPYC).", "r²SCAN+U single point with independent-particle optics (20 atoms, 216 k-points, 1 k-point for the optics, 46 empty bands, spin-polarised): 17 s on 16 vCPUs (AMD EPYC).", "Together these used 21 vCPU-minutes."]}}